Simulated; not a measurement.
{"defect": "a vacancy of Si", "place": "8.7 Å into the Si₀.₇₅Ge₀.₂₅ from interface 1, strained Si₀.₇₅Ge₀.₂₅(110) under SiO₂", "stack": "SiO₂ on strained Si₀.₇₅Ge₀.₂₅(110)", "series": ["the Si vacancy in a stack of SiO₂ on strained Si₀.₇₅Ge₀.₂₅(110), by its depth at interface 1, strained Si₀.₇₅Ge₀.₂₅(110) under SiO₂"], "model": "The clean cell has 231 atoms and is 10.9 × 11.5 Å in the plane. It repeats 19 Å of Si₀.₇₅Ge₀.₂₅ and 12 Å of amorphous SiO₂, with no vacuum. In the plane the Si₀.₇₅Ge₀.₂₅ has r²SCAN's lattice constant of Si (a = 5.444 Å). The alloy has its share of Ge in each plane, at random, but its atoms that bond to the film's anions are all Si, and so are those that bear H. Its band edges are those of a 16-atom cell, which in r²SCAN lay within 0.06 eV (about 10% of the gap) of the mean of six random 64-atom ones. The film is one small, fully bonded network of about 2.3 g/cm³, which stands in for the glass. The channel's atoms with one, two and three bonds to O number 10, 1 and 0 at interface 1, and 10, 0 and 0 at interface 2. The cell has the bonds of a model of SiO₂ on Si(110). That is one of 48 networks that were annealed by switching bonds under a model of springs, with six H atoms on chosen sorts of site. The learned potential PET-MAD relaxed the lowest, and r²SCAN chose among eight for a low energy, a clean gap, a small field in the channel and a usual density. The cell was aged until 47 anneals and pushes with PET-MAD proposed nothing that r²SCAN put 0.01 eV lower. r²SCAN then relaxed its atoms and its period. A real interface has many local structures, and this is only one.", "method": "Plane-wave PAW DFT in our DFT code, with waves that fade out about a cutoff of 510 eV and end at 561, the one k-point (¼, ¼, ¼) and 0.01 eV of Gaussian smearing. The meta-GGA r²SCAN and the screened hybrid HSE06 each relaxed all the atoms, at a fixed lattice. The learned potential PET-MAD, which knows no charge, relaxed 68 starts near this site and proposed 24 forms. Rough neutral single points, and then the relaxed states' orbitals, suggested which charges could be stable with the Fermi level between about -0.2 and 1.1 eV on HSE06's scale below. No charge past ±4 was tried, nor past ±2 in a cell that differs from the clean one only by an O atom or an added H. r²SCAN relaxed the likeliest forms, and some that were built by rule, with the charge +4, +3, +2, +1, 0, −1, −2, −3 or −4. In each charge that it held, it also relaxed any new form among the lowest two that another learned potential found from those forms and 32 or more distortions. That search had two rounds, whose starts and forms are counted together, repeats included. The second had more and other distortions, and handed up to twice as many forms to r²SCAN. HSE06 relaxed the lowest of them and further starts, with the charge +2, +1, 0, −1, −2, −3 or −4. Each charge's lowest state was then solved again, in every functional, with a free spin and a search for lower electronic states. A charge counts only if it stays at the defect. Its periodic images are removed by this study's own solution of Komsa and Pasquarello's model, with a Gaussian charge and a fitted dipole between layers of calculated permittivity, lined up at the far atoms. As a check, HSE06 relaxed each state again in a cell of twice the area, without that search. A layer's band edges are calculated apart, in the same functional on a k-mesh, and lined up by the potential at its inner atoms. They are the bulk material's, and lack a thin layer's confinement, though a monolayer's are those of the lone sheet. A crystal's have r²SCAN's shift from spin–orbit coupling, which nothing else has, and a glass's lie in the tails of its bands. No energy has vibrations or temperature.", "known_errors": "Against 10 measured levels of dangling bonds at Si and SiC under SiO₂, HSE06 was 0.58 eV off on average (28% of the gap). That failed our check, as it did no better between like cases than predicting no change. On Si its +1/0 levels were on average 0.31 eV too low (28%), and its 0/−1 levels 0.13 eV too high (12%). On SiC those of a C adatom over a second-layer C, which may not be the measured centre, were 2.01 eV too high (62%). Against 46 measured levels of main-group defects in bulk crystals, placed in the middle of such stacks' channels, HSE06 gave a value for 43, and was 0.13 eV off on average (7% of the gap). That missed our marks, but beat predicting no change between like cases. Against 24 measured levels of transition metals placed likewise, HSE06 was 0.18 eV off on average (13% of the gap). That passed our check. Against 9 measured levels in insulators, which are less surely assigned, HSE06 gave a value for 7, and was 0.54 eV off on average (8% of the insulator's calculated gap), mostly too low. That missed our marks, but beat predicting no change between like cases. Against 36 measured valence offsets at insulators, HSE06 was 0.73 eV off on average (36% of their size), mostly too low. That missed our marks, but beat predicting no change between like cases. HSE06's isotropic hyperfine couplings were a median of 22% from 9 measured ones. That missed our marks, but beat predicting no change between like cases. A 4×4 k-mesh moved r²SCAN's formation energies of seven defects by up to 0.03 eV (about 1%) in a stack on Si that is 12 Å wide, and a Si vacancy's by 0.18 eV (about 5%) in one of 11 Å. The search for forms had one round unless the method says two, and it can miss a lower one, above all in a glass. After one round, a harder search put some charge over 0.1 eV lower in r²SCAN in 18 of 70 random defects, by 0.55 eV on average (19% of those formation energies) and up to 1.3. After two, a third round did so in 8 of 50 others, by 0.47 eV on average (23% of those formation energies) and up to 1.0. A state with fewer than two unpaired electrons had our DFT code's light search for lower electronic states, and its standard one lowered none of 180 such states. In 139 defects, VASP's r²SCAN levels on the same structures differed by 0.02 eV on average (0.8% of the first layer's HSE06 gap).", "notes": ["A cell of twice the area moves HSE06's energy of charge +1 by +0.15 eV, so the values aren't converged to better than that.", "At a level outside the gap of Si₀.₇₅Ge₀.₂₅, one of the two charges would in time give its carrier to those bands. It stays at the defect here, since this thin cell's gap is wider or its own atoms hold it."], "conventions": "Edges, levels and orbitals count from each functional's own valence edge of Si₀.₇₅Ge₀.₂₅, where that layer comes nearest to the defect. A formation energy has the Fermi level there, and exchanges atoms with Si. A solid element has its r²SCAN structure, a dense k-mesh, and no spin unless it's Cr, Mn, Fe, Co or Ni. Atoms keep their numbers in the clean stack. The near atoms' places count from the defect's centre, with z across the layers. Each is at its periodic image nearest that, so a bond may cross the cell's edge. An IAO charge is an atom's charge in our DFT code's intrinsic atomic orbitals. A distortion includes any shift of whole layers against each other, which so small a cell can exaggerate.", "the_site_in_the_clean_stack_in_HSE06": {"atoms": [{"atom": "Si66", "bonds_angstrom": ["Si 2.333", "Ge 2.376", "Ge 2.379", "Ge 2.383"], "bond_angles_degrees": [108.3, 108.6, 109.1, 109.4, 110.2, 111.2], "iao_charge": 0.07}], "distances_between_its_neighbours_angstrom": [3.84, 3.85, 3.86, 3.86, 3.88, 3.89]}, "band_edges_eV": {"HSE06": {"Si₀.₇₅Ge₀.₂₅": {"valence": 0.0, "conduction": 0.9}, "amorphous SiO₂": {"valence": -3.83, "conduction": 3.64}}, "HISS": {"Si₀.₇₅Ge₀.₂₅": {"valence": 0.0, "conduction": 1.16}, "amorphous SiO₂": {"valence": -4.33, "conduction": 4.21}}, "TASK": {"Si₀.₇₅Ge₀.₂₅": {"valence": 0.0, "conduction": 0.82}, "amorphous SiO₂": {"valence": -3.57, "conduction": 4.93}}, "r²SCAN": {"Si₀.₇₅Ge₀.₂₅": {"valence": 0.0, "conduction": 0.55}, "amorphous SiO₂": {"valence": -3.22, "conduction": 3.14}}, "G₀W₀ from HSE06, in the bulk crystal, on HSE06's scale, with no like correction to the defect's levels": {"known_error": "G₀W₀'s edges aren't shown to be better than the hybrids'. It has no vertex terms or vibrations, its gap of Si is 1.41 eV, or 26% over the 1.12 measured at room temperature, and a start from r²SCAN made seven crystals' gaps 6 to 15% narrower.", "Si₀.₇₅Ge₀.₂₅": {"valence": -0.55, "conduction": 0.61}}}, "lowest held charges as the Fermi level rises through the gap of Si₀.₇₅Ge₀.₂₅": {"HSE06": ["0", "−1", "−2"], "HISS": ["+1", "0", "−1"], "TASK": ["0", "−1", "−2"], "r²SCAN": ["0", "−1"]}, "charge_transition_levels": [{"charges": "+2/+1", "eV": {"HSE06": -0.3, "HISS": -0.17, "TASK": -0.55, "r²SCAN": -0.44}, "against Si₀.₇₅Ge₀.₂₅": {"under the valence edge": ["HSE06", "HISS", "TASK", "r²SCAN"]}, "in_HSE06": {"both_charges_can_be_the_lowest": true, "mass_weighted_distortion_angstrom_root_u": 4.9, "from the edges of Si₀.₇₅Ge₀.₂₅, eV": {"over_valence": -0.3, "under_conduction": 1.19}, "from the edges of amorphous SiO₂, eV": {"over_valence": 3.53, "under_conduction": 3.94}, "at the fixed atoms of charge +2": {"vertical_level_eV": -0.15, "relaxation_energy_eV": 0.15}, "at the fixed atoms of charge +1": {"vertical_level_eV": -0.46, "relaxation_energy_eV": 0.16}, "eV in a cell of twice the area": -0.21}}, {"charges": "+1/0", "eV": {"HSE06": -0.2, "HISS": 0.06, "TASK": -0.35, "r²SCAN": -0.28}, "against Si₀.₇₅Ge₀.₂₅": {"under the valence edge": ["HSE06", "TASK", "r²SCAN"], "in the gap": ["HISS"]}, "in_HSE06": {"both_charges_can_be_the_lowest": true, "mass_weighted_distortion_angstrom_root_u": 9.8, "from the edges of Si₀.₇₅Ge₀.₂₅, eV": {"over_valence": -0.2, "under_conduction": 1.09}, "from the edges of amorphous SiO₂, eV": {"over_valence": 3.63, "under_conduction": 3.84}, "at the fixed atoms of charge +1": {"vertical_level_eV": 0.19, "relaxation_energy_eV": 0.38}, "at the fixed atoms of charge 0": {"vertical_level_eV": -0.42, "relaxation_energy_eV": 0.22}, "eV in a cell of twice the area": -0.3}}, {"charges": "0/−1", "eV": {"HSE06": 0.59, "HISS": 0.79, "TASK": 0.44, "r²SCAN": 0.34}, "against Si₀.₇₅Ge₀.₂₅": {"in the gap": ["HSE06", "HISS", "TASK", "r²SCAN"]}, "in_HSE06": {"both_charges_can_be_the_lowest": true, "mass_weighted_distortion_angstrom_root_u": 3.7, "from the edges of Si₀.₇₅Ge₀.₂₅, eV": {"over_valence": 0.59, "under_conduction": 0.3}, "from the edges of amorphous SiO₂, eV": {"over_valence": 4.42, "under_conduction": 3.05}, "at the fixed atoms of charge 0": {"vertical_level_eV": 0.73, "relaxation_energy_eV": 0.13}, "at the fixed atoms of charge −1": {"vertical_level_eV": 0.39, "relaxation_energy_eV": 0.2}, "eV in a cell of twice the area": 0.63}}, {"charges": "−1/−2", "eV": {"HSE06": 0.87, "HISS": 1.19, "TASK": 0.76, "r²SCAN": 0.63}, "against Si₀.₇₅Ge₀.₂₅": {"in the gap": ["HSE06", "TASK"], "over the conduction edge": ["HISS", "r²SCAN"]}, "in_HSE06": {"both_charges_can_be_the_lowest": true, "from the edges of Si₀.₇₅Ge₀.₂₅, eV": {"over_valence": 0.87, "under_conduction": 0.03}, "from the edges of amorphous SiO₂, eV": {"over_valence": 4.69, "under_conduction": 2.78}, "at the fixed atoms of charge −1": {"vertical_level_eV": 1.03, "relaxation_energy_eV": 0.17}, "at the fixed atoms of charge −2": {"vertical_level_eV": 0.63, "relaxation_energy_eV": 0.23}, "eV in a cell of twice the area": 0.67}}, {"charges": "−2/−3", "eV": {"HSE06": 1.2, "HISS": 1.44, "TASK": 1.11, "r²SCAN": 0.96}, "against Si₀.₇₅Ge₀.₂₅": {"over the conduction edge": ["HSE06", "HISS", "TASK", "r²SCAN"]}, "in_HSE06": {"both_charges_can_be_the_lowest": true, "from the edges of Si₀.₇₅Ge₀.₂₅, eV": {"over_valence": 1.2, "under_conduction": -0.31}, "from the edges of amorphous SiO₂, eV": {"over_valence": 5.03, "under_conduction": 2.44}, "at the fixed atoms of charge −2": {"vertical_level_eV": 1.35, "relaxation_energy_eV": 0.15}, "at the fixed atoms of charge −3": {"vertical_level_eV": 1.06, "relaxation_energy_eV": 0.14}, "eV in a cell of twice the area": 1.3}}], "U = E(q+1) + E(q−1) − 2E(q), in eV, by q": {"+1": {"HSE06": 0.1, "HISS": 0.24, "TASK": 0.19, "r²SCAN": 0.16}, "0": {"HSE06": 0.79, "HISS": 0.73, "TASK": 0.8, "r²SCAN": 0.62}, "−1": {"HSE06": 0.27, "HISS": 0.4, "TASK": 0.31, "r²SCAN": 0.28}, "−2": {"HSE06": 0.34, "HISS": 0.25, "TASK": 0.35, "r²SCAN": 0.33}, "−3": {"r²SCAN": 0.29}}, "charge_states": [{"charge": "+2", "formation_energy_eV": {"HSE06": 3.79, "HISS": 4.01, "r²SCAN": 3.91}, "in_HSE06": {"net_spin_moment_mu_B": 0, "atoms": [{"atom": "Si68", "bonds_angstrom": {"Si67": 2.34, "Si76": 2.349, "Si60": 2.362}, "bond_angles_degrees": [110.1, 112.0, 113.7], "iao_charge": 0.08, "iao_charge_in_the_clean_stack": 0.0}, {"atom": "Ge72", "bonds_angstrom": {"Si82": 2.387, "Si62": 2.392, "Si50": 2.398}, "bond_angles_degrees": [109.0, 109.4, 110.3], "iao_charge": -0.04, "iao_charge_in_the_clean_stack": -0.09}, {"atom": "Ge78", "bonds_angstrom": {"Si79": 2.41, "Si75": 2.422, "Ge87": 2.455}, "bond_angles_degrees": [106.9, 108.1, 108.4], "iao_charge": -0.01, "iao_charge_in_the_clean_stack": -0.06}, {"atom": "Ge55", "bonds_angstrom": {"Si49": 2.379, "Si57": 2.39, "Si39": 2.402}, "bond_angles_degrees": [110.9, 111.4, 111.9], "iao_charge": 0.03, "iao_charge_in_the_clean_stack": -0.09}], "distances_across_the_defect_angstrom": {"Ge72–Ge78": 3.69, "Si68–Ge78": 3.74, "Ge78–Ge55": 3.81, "Si68–Ge72": 3.87, "Ge72–Ge55": 3.87, "Si68–Ge55": 3.98}, "largest_move_of_a_host_atom_angstrom": {"within 5 Å": 0.13, "beyond": 0.07}, "localised_orbitals": [{"eV": -0.15, "spin": "both", "filling": 0.0, "share_on_the_near_atoms": 0.65, "largest_shares": {"Si68": 0.2, "Ge72": 0.1, "Ge78": 0.09, "Ge55": 0.06}}, {"eV": -0.01, "spin": "both", "filling": 0.0, "share_on_the_near_atoms": 0.64, "largest_shares": {"Ge55": 0.23, "Ge78": 0.17, "Si39": 0.04, "Ge87": 0.04}}, {"eV": 0.17, "spin": "both", "filling": 0.0, "share_on_the_near_atoms": 0.67, "largest_shares": {"Ge72": 0.2, "Si68": 0.14, "Ge55": 0.06, "Ge78": 0.05}}], "included_correction_for_periodic_images_eV": 0.11, "near_atoms_angstrom": {"Ge78": [-1.32, -0.02, 1.82], "Ge72": [1.29, -1.93, 0.04], "Si68": [1.35, 1.94, 0.08], "Ge55": [-1.41, -0.05, -1.99], "Si60": [2.63, 1.89, -1.91], "Si67": [-0.1, 3.78, 0.05], "Si50": [2.65, -1.94, -1.93], "Si76": [2.65, 1.87, 2.04], "Si79": [-2.72, -1.98, 1.87], "Ge87": [0.06, -0.02, 3.86], "Si57": [-2.74, 1.94, -1.91], "Si75": [-2.73, 1.94, 1.92], "Si82": [2.67, -1.96, 1.99], "Si62": [-0.11, -3.87, 0.04], "Si39": [0.03, -0.04, -3.91], "Si49": [-2.75, -2.01, -1.92], "Si56": [-1.34, 3.81, -1.94]}}, "change of HSE06's formation energy in a cell of twice the area, eV": 0.06}, {"charge": "+1", "formation_energy_eV": {"HSE06": 3.49, "HISS": 3.83, "r²SCAN": 3.47}, "in_HSE06": {"net_spin_moment_mu_B": 1, "atoms": [{"atom": "Si68", "bonds_angstrom": {"Si67": 2.334, "Si76": 2.337, "Si60": 2.345}, "bond_angles_degrees": [108.8, 110.2, 112.3], "iao_charge": -0.04, "iao_charge_in_the_clean_stack": 0.0}, {"atom": "Ge72", "bonds_angstrom": {"Si62": 2.368, "Si82": 2.383, "Si50": 2.39}, "bond_angles_degrees": [110.0, 110.9, 111.0], "iao_charge": 0.01, "iao_charge_in_the_clean_stack": -0.09}, {"atom": "Ge78", "bonds_angstrom": {"Si79": 2.416, "Si75": 2.452, "Ge87": 2.538}, "bond_angles_degrees": [99.3, 102.3, 106.1], "iao_charge": -0.04, "iao_charge_in_the_clean_stack": -0.06}, {"atom": "Ge55", "bonds_angstrom": {"Si49": 2.397, "Si57": 2.429, "Si39": 2.491}, "bond_angles_degrees": [101.6, 103.5, 107.3], "iao_charge": -0.05, "iao_charge_in_the_clean_stack": -0.09}], "distances_across_the_defect_angstrom": {"Ge78–Ge55": 3.17, "Ge72–Ge78": 3.57, "Si68–Ge78": 3.63, "Ge72–Ge55": 3.65, "Si68–Ge55": 3.75, "Si68–Ge72": 3.9}, "largest_move_of_a_host_atom_angstrom": {"within 5 Å": 0.4, "beyond": 0.16}, "hirshfeld_spins": {"Si68": 0.42}, "hyperfine_couplings_MHz": [{"atom": "Si68", "isotope": "Si-29", "isotropic": -294.0, "principal_values": [-401.5, -241.2, -239.2]}, {"atom": "Ge55", "isotope": "Ge-73", "isotropic": -27.1, "principal_values": [-32.0, -24.9, -24.3]}, {"atom": "Ge78", "isotope": "Ge-73", "isotropic": -23.9, "principal_values": [-26.5, -22.9, -22.2]}, {"atom": "Ge84", "isotope": "Ge-73", "isotropic": -13.0, "principal_values": [-16.9, -11.1, -10.8]}], "localised_orbitals": [{"eV": -0.48, "spin": "up", "filling": 1.0, "share_on_the_near_atoms": 0.59, "largest_shares": {"Si68": 0.27, "Ge55": 0.05, "Ge78": 0.05}}, {"eV": 0.19, "spin": "down", "filling": 0.0, "share_on_the_near_atoms": 0.61, "largest_shares": {"Ge72": 0.21, "Si68": 0.07, "Ge78": 0.05, "Ge55": 0.05}}, {"eV": 0.26, "spin": "up", "filling": 0.0, "share_on_the_near_atoms": 0.63, "largest_shares": {"Ge55": 0.18, "Ge78": 0.18, "Si39": 0.06, "Ge87": 0.06}}, {"eV": 0.31, "spin": "up", "filling": 0.0, "share_on_the_near_atoms": 0.64, "largest_shares": {"Ge72": 0.29, "Si68": 0.06, "Si62": 0.04}}], "included_correction_for_periodic_images_eV": 0.02, "near_atoms_angstrom": {"Ge78": [-1.31, -0.06, 1.53], "Ge55": [-1.33, -0.08, -1.63], "Si68": [1.36, 1.91, 0.07], "Ge72": [1.3, -1.99, 0.03], "Ge87": [0.02, -0.01, 3.7], "Si39": [0.0, -0.04, -3.74], "Si67": [-0.06, 3.77, 0.04], "Si60": [2.66, 1.93, -1.89], "Si57": [-2.71, 1.9, -1.89], "Si50": [2.66, -1.94, -1.94], "Si75": [-2.72, 1.91, 1.9], "Si76": [2.67, 1.92, 2.0], "Si82": [2.68, -1.95, 1.97], "Si79": [-2.74, -1.98, 1.86], "Si62": [-0.11, -3.89, 0.04], "Si49": [-2.75, -1.99, -1.9], "Si56": [-1.34, 3.78, -1.92]}}, "change of HSE06's formation energy in a cell of twice the area, eV": 0.15}, {"charge": "0", "formation_energy_eV": {"HSE06": 3.29, "HISS": 3.9, "r²SCAN": 3.19}, "in_HSE06": {"net_spin_moment_mu_B": 0, "atoms": [{"atom": "Si68", "bonds_angstrom": {"Si67": 2.349, "Si76": 2.361, "Si60": 2.505}, "bond_angles_degrees": [100.0, 102.0, 107.4], "iao_charge": 0.01, "iao_charge_in_the_clean_stack": 0.0}, {"atom": "Ge72", "bonds_angstrom": {"Si50": 2.39, "Si62": 2.394, "Si82": 2.51}, "bond_angles_degrees": [101.0, 101.1, 107.1], "iao_charge": -0.07, "iao_charge_in_the_clean_stack": -0.09}, {"atom": "Ge78", "bonds_angstrom": {"Si75": 2.419, "Ge87": 2.456, "Si79": 2.558}, "bond_angles_degrees": [99.3, 99.5, 105.7], "iao_charge": -0.04, "iao_charge_in_the_clean_stack": -0.06}, {"atom": "Ge55", "bonds_angstrom": {"Si49": 2.393, "Si39": 2.411, "Si57": 2.526}, "bond_angles_degrees": [100.2, 100.4, 106.3], "iao_charge": -0.1, "iao_charge_in_the_clean_stack": -0.09}], "distances_across_the_defect_angstrom": {"Si68–Ge78": 2.85, "Ge72–Ge55": 3.01, "Ge78–Ge55": 3.51, "Ge72–Ge78": 3.53, "Si68–Ge72": 3.56, "Si68–Ge55": 3.6}, "largest_move_of_a_host_atom_angstrom": {"within 5 Å": 0.54, "beyond": 0.23}, "localised_orbitals": [{"eV": 0.7, "spin": "both", "filling": 0.0, "share_on_the_near_atoms": 0.62, "largest_shares": {"Ge55": 0.11, "Ge72": 0.11, "Ge78": 0.07, "Si68": 0.06}}, {"eV": 0.86, "spin": "both", "filling": 0.0, "share_on_the_near_atoms": 0.63, "largest_shares": {"Si68": 0.14, "Ge78": 0.1, "Ge72": 0.07, "Si79": 0.05}}], "included_correction_for_periodic_images_eV": 0.0, "near_atoms_angstrom": {"Ge78": [-1.04, 0.31, 1.69], "Si68": [1.03, 1.72, 0.32], "Ge55": [-1.08, -0.32, -1.76], "Ge72": [1.05, -1.8, -0.23], "Si60": [2.47, 1.76, -1.73], "Si79": [-2.55, -1.76, 1.77], "Si57": [-2.57, 1.71, -1.83], "Si82": [2.53, -1.84, 1.8], "Si67": [-0.07, 3.78, 0.09], "Si76": [2.63, 1.96, 2.05], "Si50": [2.66, -2.03, -1.97], "Ge87": [0.05, 0.1, 3.88], "Si62": [-0.08, -3.9, -0.02], "Si39": [0.0, -0.15, -3.9], "Si75": [-2.72, 2.03, 1.96], "Si49": [-2.72, -2.06, -1.97], "Si56": [-1.33, 3.7, -1.88]}}, "change of HSE06's formation energy in a cell of twice the area, eV": 0.05, "higher_forms_without_the_electronic_search": {"r²SCAN": [{"eV_higher": 0.14, "net_spin_moment_mu_B": 0}, {"eV_higher": 0.15, "net_spin_moment_mu_B": 2}]}}, {"charge": "−1", "formation_energy_eV": {"HSE06": 3.89, "HISS": 4.69, "r²SCAN": 3.53}, "in_HSE06": {"net_spin_moment_mu_B": 1, "atoms": [{"atom": "Si68", "bonds_angstrom": {"Si67": 2.342, "Si76": 2.35, "Si60": 2.414}, "bond_angles_degrees": [103.0, 104.9, 105.3], "iao_charge": -0.1, "iao_charge_in_the_clean_stack": 0.0}, {"atom": "Ge72", "bonds_angstrom": {"Si62": 2.403, "Si50": 2.405, "Si82": 2.514}, "bond_angles_degrees": [99.6, 100.0, 106.6], "iao_charge": -0.04, "iao_charge_in_the_clean_stack": -0.09}, {"atom": "Ge78", "bonds_angstrom": {"Si75": 2.423, "Ge87": 2.464, "Si79": 2.489}, "bond_angles_degrees": [99.8, 99.8, 101.0], "iao_charge": -0.18, "iao_charge_in_the_clean_stack": -0.06}, {"atom": "Ge55", "bonds_angstrom": {"Si49": 2.407, "Si39": 2.424, "Si57": 2.53}, "bond_angles_degrees": [99.0, 99.6, 105.8], "iao_charge": -0.07, "iao_charge_in_the_clean_stack": -0.09}], "distances_across_the_defect_angstrom": {"Ge72–Ge55": 2.92, "Si68–Ge78": 3.15, "Ge78–Ge55": 3.39, "Ge72–Ge78": 3.41, "Si68–Ge72": 3.51, "Si68–Ge55": 3.54}, "largest_move_of_a_host_atom_angstrom": {"within 5 Å": 0.49, "beyond": 0.2}, "hirshfeld_spins": {"Si68": 0.27, "Ge78": 0.16, "Si79": 0.07, "Si60": 0.06}, "hyperfine_couplings_MHz": [{"atom": "Si68", "isotope": "Si-29", "isotropic": -426.0, "principal_values": [-485.1, -398.6, -394.2]}, {"atom": "Ge78", "isotope": "Ge-73", "isotropic": -204.7, "principal_values": [-216.9, -199.9, -197.5]}, {"atom": "Si79", "isotope": "Si-29", "isotropic": -81.7, "principal_values": [-99.1, -73.9, -72.0]}, {"atom": "Si60", "isotope": "Si-29", "isotropic": -57.7, "principal_values": [-67.6, -54.0, -51.3]}], "localised_orbitals": [{"eV": -0.06, "spin": "up", "filling": 1.0, "share_on_the_near_atoms": 0.56, "largest_shares": {"Si68": 0.1, "Ge55": 0.09, "Ge78": 0.05, "Ge72": 0.05}}, {"eV": 0.1, "spin": "down", "filling": 1.0, "share_on_the_near_atoms": 0.6, "largest_shares": {"Ge78": 0.11, "Si68": 0.09, "Ge55": 0.09, "Ge72": 0.05}}, {"eV": 0.42, "spin": "up", "filling": 1.0, "share_on_the_near_atoms": 0.66, "largest_shares": {"Ge78": 0.18, "Si68": 0.18, "Si79": 0.07, "Si60": 0.05}}, {"eV": 1.02, "spin": "down", "filling": 0.0, "share_on_the_near_atoms": 0.61, "largest_shares": {"Ge72": 0.12, "Ge55": 0.12, "Si68": 0.05, "Ge78": 0.05}}, {"eV": 1.05, "spin": "up", "filling": 0.0, "share_on_the_near_atoms": 0.61, "largest_shares": {"Ge72": 0.16, "Ge55": 0.13, "Si82": 0.07, "Si57": 0.06}}, {"eV": 1.22, "spin": "down", "filling": 0.0, "share_on_the_near_atoms": 0.64, "largest_shares": {"Si68": 0.18, "Ge78": 0.09, "Ge72": 0.07, "Si79": 0.05}}], "included_correction_for_periodic_images_eV": 0.04, "near_atoms_angstrom": {"Ge78": [-1.13, 0.15, 1.65], "Ge55": [-1.04, -0.3, -1.71], "Ge72": [1.02, -1.74, -0.22], "Si68": [1.16, 1.74, 0.17], "Si57": [-2.55, 1.72, -1.81], "Si82": [2.51, -1.83, 1.81], "Si60": [2.57, 1.86, -1.78], "Si79": [-2.64, -1.82, 1.86], "Si67": [-0.03, 3.76, 0.08], "Si76": [2.62, 1.97, 1.99], "Ge87": [-0.03, 0.07, 3.85], "Si50": [2.66, -1.99, -1.96], "Si62": [-0.09, -3.86, 0.0], "Si39": [0.03, -0.12, -3.88], "Si75": [-2.72, 1.94, 1.99], "Si49": [-2.7, -2.03, -1.94], "Si56": [-1.32, 3.71, -1.88]}}, "change of HSE06's formation energy in a cell of twice the area, eV": 0.08, "higher_forms_without_the_electronic_search": {"r²SCAN": [{"eV_higher": 0.06, "net_spin_moment_mu_B": 1}]}}, {"charge": "−2", "formation_energy_eV": {"HSE06": 4.75, "HISS": 5.88, "r²SCAN": 4.16}, "in_HSE06": {"net_spin_moment_mu_B": 0, "atoms": [{"atom": "Si68", "bonds_angstrom": {"Si67": 2.318, "Si76": 2.397, "Si60": 2.428}, "bond_angles_degrees": [100.7, 101.1, 104.5], "iao_charge": -0.07, "iao_charge_in_the_clean_stack": 0.0}, {"atom": "Ge72", "bonds_angstrom": {"Si62": 2.378, "Si82": 2.448, "Si50": 2.468}, "bond_angles_degrees": [98.3, 101.0, 103.2], "iao_charge": -0.14, "iao_charge_in_the_clean_stack": -0.09}, {"atom": "Ge78", "bonds_angstrom": {"Ge87": 2.469, "Si75": 2.502, "Si79": 2.51}, "bond_angles_degrees": [95.5, 99.6, 99.9], "iao_charge": -0.06, "iao_charge_in_the_clean_stack": -0.06}, {"atom": "Ge55", "bonds_angstrom": {"Si39": 2.405, "Si49": 2.441, "Si57": 2.447}, "bond_angles_degrees": [98.1, 100.6, 101.2], "iao_charge": -0.23, "iao_charge_in_the_clean_stack": -0.09}], "distances_across_the_defect_angstrom": {"Si68–Ge78": 2.98, "Ge72–Ge78": 3.01, "Ge72–Ge55": 3.22, "Si68–Ge55": 3.28, "Ge78–Ge55": 3.32, "Si68–Ge72": 3.46}, "largest_move_of_a_host_atom_angstrom": {"within 5 Å": 0.57, "beyond": 0.15}, "localised_orbitals": [{"eV": 0.5, "spin": "both", "filling": 1.0, "share_on_the_near_atoms": 0.62, "largest_shares": {"Ge55": 0.19, "Ge78": 0.08, "Si39": 0.05, "Si68": 0.05}}, {"eV": 0.66, "spin": "both", "filling": 1.0, "share_on_the_near_atoms": 0.63, "largest_shares": {"Si68": 0.14, "Ge72": 0.12, "Ge78": 0.05, "Si79": 0.05}}, {"eV": 1.35, "spin": "both", "filling": 0.0, "share_on_the_near_atoms": 0.62, "largest_shares": {"Si68": 0.11, "Ge78": 0.1, "Ge72": 0.09, "Ge55": 0.04}}], "included_correction_for_periodic_images_eV": 0.14, "near_atoms_angstrom": {"Ge78": [-0.93, 0.0, 1.6], "Si68": [1.02, 1.7, 0.13], "Ge55": [-1.06, -0.03, -1.72], "Ge72": [0.99, -1.76, 0.08], "Si60": [2.52, 1.86, -1.78], "Si79": [-2.58, -1.87, 1.83], "Si50": [2.55, -1.94, -1.82], "Si75": [-2.61, 1.84, 1.89], "Si76": [2.58, 1.89, 1.93], "Si57": [-2.65, 1.81, -1.94], "Si67": [-0.03, 3.77, 0.04], "Si49": [-2.64, -1.88, -1.94], "Si82": [2.62, -1.97, 1.9], "Ge87": [0.05, -0.01, 3.87], "Si62": [-0.05, -3.9, 0.03], "Si39": [-0.06, -0.05, -3.91], "Si56": [-1.36, 3.77, -1.9]}}, "change of HSE06's formation energy in a cell of twice the area, eV": -0.11, "higher_forms_without_the_electronic_search": {"HSE06": [{"eV_higher": 0.03, "net_spin_moment_mu_B": 2}], "r²SCAN": [{"eV_higher": 0.02, "net_spin_moment_mu_B": 2}]}}, {"charge": "−3", "formation_energy_eV": {"HSE06": 5.96, "HISS": 7.32, "r²SCAN": 5.12}, "in_HSE06": {"net_spin_moment_mu_B": 1, "atoms": [{"atom": "Si68", "bonds_angstrom": {"Si67": 2.354, "Si76": 2.381, "Si60": 2.422}, "bond_angles_degrees": [100.2, 102.5, 103.7], "iao_charge": -0.02, "iao_charge_in_the_clean_stack": 0.0}, {"atom": "Ge72", "bonds_angstrom": {"Si50": 2.426, "Si62": 2.429, "Si82": 2.43}, "bond_angles_degrees": [98.3, 98.8, 99.7], "iao_charge": -0.25, "iao_charge_in_the_clean_stack": -0.09}, {"atom": "Ge78", "bonds_angstrom": {"Si75": 2.448, "Ge87": 2.501, "Si79": 2.505}, "bond_angles_degrees": [96.8, 97.6, 99.6], "iao_charge": -0.12, "iao_charge_in_the_clean_stack": -0.06}, {"atom": "Ge55", "bonds_angstrom": {"Si49": 2.425, "Si57": 2.431, "Si39": 2.434}, "bond_angles_degrees": [98.6, 99.2, 100.4], "iao_charge": -0.25, "iao_charge_in_the_clean_stack": -0.09}], "distances_across_the_defect_angstrom": {"Si68–Ge78": 2.98, "Ge78–Ge55": 3.18, "Ge72–Ge78": 3.19, "Ge72–Ge55": 3.24, "Si68–Ge72": 3.26, "Si68–Ge55": 3.3}, "largest_move_of_a_host_atom_angstrom": {"within 5 Å": 0.53, "beyond": 0.14}, "hirshfeld_spins": {"Si68": 0.27, "Ge78": 0.11, "Si79": 0.07, "Si60": 0.06}, "hyperfine_couplings_MHz": [{"atom": "Si68", "isotope": "Si-29", "isotropic": -516.9, "principal_values": [-575.8, -489.3, -485.6]}, {"atom": "Ge78", "isotope": "Ge-73", "isotropic": -178.2, "principal_values": [-184.8, -176.5, -173.2]}, {"atom": "Si79", "isotope": "Si-29", "isotropic": -107.0, "principal_values": [-124.0, -99.6, -97.4]}, {"atom": "Si60", "isotope": "Si-29", "isotropic": -57.3, "principal_values": [-66.8, -53.9, -51.2]}], "localised_orbitals": [{"eV": 0.85, "spin": "down", "filling": 1.0, "share_on_the_near_atoms": 0.63, "largest_shares": {"Ge55": 0.17, "Ge78": 0.1, "Si39": 0.05, "Si68": 0.05}}, {"eV": 0.96, "spin": "up", "filling": 1.0, "share_on_the_near_atoms": 0.64, "largest_shares": {"Ge78": 0.14, "Si68": 0.12, "Si79": 0.06, "Ge55": 0.05}}, {"eV": 1.09, "spin": "up", "filling": 1.0, "share_on_the_near_atoms": 0.62, "largest_shares": {"Ge72": 0.16, "Ge55": 0.07, "Si68": 0.07, "Si82": 0.05}}, {"eV": 1.1, "spin": "down", "filling": 1.0, "share_on_the_near_atoms": 0.61, "largest_shares": {"Ge72": 0.18, "Ge55": 0.07, "Si82": 0.06, "Si57": 0.04}}, {"eV": 1.69, "spin": "down", "filling": 0.0, "share_on_the_near_atoms": 0.62, "largest_shares": {"Si68": 0.2, "Ge78": 0.09, "Si79": 0.07, "Si60": 0.05}}], "included_correction_for_periodic_images_eV": 0.32, "near_atoms_angstrom": {"Ge78": [-1.06, 0.12, 1.53], "Si68": [1.1, 1.62, 0.14], "Ge72": [1.13, -1.64, 0.02], "Ge55": [-1.13, -0.02, -1.64], "Si60": [2.55, 1.84, -1.79], "Si79": [-2.6, -1.83, 1.83], "Si67": [-0.02, 3.69, 0.05], "Si76": [2.62, 1.88, 1.96], "Si57": [-2.69, 1.82, -1.95], "Si50": [2.63, -2.01, -1.84], "Ge87": [0.0, 0.0, 3.8], "Si49": [-2.66, -1.88, -1.95], "Si62": [0.02, -3.8, 0.02], "Si82": [2.66, -2.0, 1.87], "Si75": [-2.7, 1.9, 1.94], "Si39": [-0.07, -0.07, -3.83], "Si56": [-1.36, 3.75, -1.89]}}, "change of HSE06's formation energy in a cell of twice the area, eV": -0.01}], "HSE06's levels beyond that range, without the electronic search, eV": {"−3/−4": 1.5}, "charges_tried_and_not_held": {"r²SCAN": {"+4": "a hole lay in the stack's own filled states, wholly or in part", "+3": "a hole lay in the stack's own filled states, wholly or in part"}}, "agreement_of_the_functionals": {"formation_energies_of_one_sign": "6 of 6"}, "run_times": ["r²SCAN relaxation in our DFT code, 47 runs (230 to 231 atoms): 51 to 1,707 s each on 16 vCPUs (AMD EPYC, AMD EPYC 9755, Intel Xeon, Intel Xeon 6975P-C).", "search of the defect's forms with the learned potential PET-MAD, 2 runs (230 atoms): 322 to 425 s each on 16 vCPUs (AMD EPYC).", "r²SCAN single point with a search for lower states in our DFT code, 8 runs (230 to 231 atoms): 155 to 573 s each on 16 vCPUs (AMD EPYC, Intel Xeon, Intel Xeon 6975P-C).", "r²SCAN rough single points on the proposed forms in our DFT code, 3 runs (230 atoms): 73 to 114 s each on 16 vCPUs (AMD EPYC, AMD EPYC 9R45, Intel Xeon 6975P-C).", "r²SCAN relaxation in our DFT code (230 atoms): 13 s on one H100.", "relaxations with a learned potential, and not DFT, 14 runs (230 atoms): 5 to 10 s each on one shared H100.", "HSE06 relaxation in our DFT code, 10 runs (230 to 231 atoms): 279 to 4,191 s each on 16 vCPUs (AMD EPYC, AMD EPYC 9755, Intel Xeon, Intel Xeon 6975P-C).", "HSE06 single point with a search for lower states in our DFT code (231 atoms): 31 s on one H200.", "HSE06 single point with a search for lower states in our DFT code, 16 runs (230 atoms): 533 to 4,578 s each on 32 vCPUs (AMD EPYC, AMD EPYC 9755, Intel Xeon).", "HISS single point with a search for lower states in our DFT code, 6 runs (230 atoms): 689 to 4,839 s each on 32 vCPUs (AMD EPYC, Intel Xeon).", "HISS single point with a search for lower states in our DFT code (231 atoms): 48 s on one H200.", "TASK single point with a search for lower states in our DFT code, 7 runs (230 to 231 atoms): 124 to 1,009 s each on 16 vCPUs (AMD EPYC, Intel Xeon).", "HSE06 relaxation in our DFT code (462 atoms): 39 s on one H200.", "HSE06 relaxation in our DFT code, 6 runs (461 atoms): 40 to 77 s each on one H100."]}